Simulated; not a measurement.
{"formula": "Ag2SnSe3", "space_group": "Imm2", "property": "point defect", "of": {"defect": "Al on Sn's site"}, "method": {"name": "HSE06 supercell at one k-point, with the atoms held where r²SCAN+rVV10 left them after a search in PBEsol, and corrected for its size", "program": "VASP 6.6.1, with our DFT code for the band gap and the permittivities, and pydefect 0.10.1 for the correction", "known_error": "Only two deep acceptors' levels were checked, which were 0.06 and 0.13 eV deeper than measured; those tests had no host whose gap r²SCAN closes."}, "notes": ["Charges from +1 to −1 were calculated, in a supercell of 48 atoms whose images lie 10.4 Å apart. There, at one mean-value k-point, away from Γ, VASP relaxed eight defect structures with PBEsol, and then, with r²SCAN+rVV10, the best at each charge that the defect held. A relaxation stops, often at its first step in the second functional, once it is predicted to gain under 4 meV more in the first or 8 meV in the second, and that gain is counted. One that runs out of steps may have up to 50 meV left. The size correction (after Kumagai and Oba) uses a static permittivity of 10.0 to 13.0 by axis, from our DFT code's perturbation theory with r²SCAN. That functional gives this crystal next to no gap, so the permittivity is a rough one, from a coarse k-mesh that avoids the points of high symmetry, and with the response to a field in HSE06.", "The values leave out spin–orbit coupling.", "The remaining notes are on the crystal's structure and ground state.", "r²SCAN+rVV10 puts Cu's and Ag's filled d levels too high, so such a compound's gap is typically 0.6 to 1.1 eV too narrow, and can close."], "caution": "Some of these results are doubtful; see the notes after them.", "structure": {"cell": {"a": 4.216, "b": 12.638, "c": 6.156}, "sites": [["Ag", "4d", 0, 0.3357, 0], ["Sn", "2a", 0, 0, 0.0338], ["Se", "2b", 0, 0.5, 0.2707], ["Se", "4d", 0, 0.1679, 0.2512]], "relaxed_in": "r²SCAN+rVV10", "starting_structure": "a calculated one from the Open Quantum Materials Database"}, "values": {"host_band_gap_eV": 0.11, "stable_charges": [0, -1], "transition_levels": [{"charges": "0/-1", "above_valence_band_eV": 0.08, "below_conduction_band_eV": 0.03, "kind": "shallow acceptor"}]}, "ground_state": {"method": "r²SCAN+rVV10", "program": "our DFT code", "energy_above_hull_meV_per_atom": 34, "magnetic_order": "none"}, "notes_on_the_results": {"notes": ["VASP then ran HSE06 on two of the defect's structures and on the perfect cell, with the atoms held. Those are the states that were stable in r²SCAN or might become so, and the hybrid hasn't tested any other charge. The valence-band top is the perfect cell's highest level, moved by r²SCAN's step from its k-point to the true top, and the gap of 0.1 eV is HSE06's by our DFT code.", "As the Fermi level rises through the gap, the defect's charge goes from 0 to −1. (0/−1) is shallow: no deeper state of its hole was found, and a hydrogen-like model with a calculated band mass of 0.76 free-electron masses binds it by roughly 0.084 eV. No positive state was found to be stable in the gap.", "Counting from the valence-band top, the study from r²SCAN+rVV10's energies, in the same gap, has (0/−1) shallow, about 0.084 eV from the valence-band top by a hydrogen-like model.", "At a charge of −1, it has 4 Se at 2.34 to 2.51 Å, where Sn had 4 Se at 2.51 to 2.66 Å.", "With so narrow a gap in r²SCAN the bands are far from parabolic, so the band mass is rough, and so is a shallow level's depth. Only the nearest neighbours are listed, so longer bonds may be left out.", "A shallow level's depth isn't the hybrid's own, since the model takes its mass and permittivity from the study in r²SCAN. The level (0/−1) lies so near the conduction-band bottom that the charge −1 may not be stable.", "In r²SCAN+rVV10 the crystal's bands meet or nearly do, so its step to the valence-band top is rough.", "The remaining notes are on the crystal's structure and ground state.", "Another structure of this formula, one built by analogy in space group Cc, lies 16 meV per atom below the crystal."]}, "run_times": {"this_property": ["Our DFT code, r²SCAN single point, 2 runs (6 atoms): 8 s (72 k-points) and 24 s (540 k-points) on 4 vCPUs (AMD EPYC).", "Our DFT code, r²SCAN single point with band energies, 2 runs (6 atoms, 320 k-points): 13 s (bands at 210 k-points) and 27 s (bands at 711 k-points) on 16 vCPUs (AMD EPYC).", "Our DFT code, r²SCAN single point with band energies, 3 runs (6 atoms): from 12 s (135 k-points, bands at 4 k-points) to 23 s (320 k-points, bands at 36 k-points) on 4 vCPUs (AMD EPYC), summing to 56 s.", "Our DFT code, HSE06 single point with band energies, 3 runs (6 atoms, 135 k-points): from 2.1 min (bands at 5 k-points) to 2.4 min (bands at 7 k-points) on 16 vCPUs (AMD EPYC), summing to 6.8 min.", "Our DFT code, HSE06 single point (6 atoms, 135 k-points): 65 s on 16 vCPUs (AMD EPYC).", "Our DFT code, r²SCAN DFPT permittivity and Born charges with their ground state, stopped by an error (6 atoms, 48 k-points): 79 s on 16 vCPUs (AMD EPYC).", "Our DFT code, HSE06 DFPT permittivity and Born charges with their ground state (6 atoms, 48 k-points): 24 min on 16 vCPUs (AMD EPYC).", "Our DFT code, r²SCAN DFPT Γ-point phonons with their ground state (6 atoms, 48 k-points): 8.5 min on 4 vCPUs (AMD EPYC).", "pydefect, finite-size charge corrections, 8 runs: 2 to 3 s each on 4 vCPUs, summing to 20 s.", "Its runs, timed or not, include those on the perfect crystal, and the semilocal search for the defect's structures."]}}